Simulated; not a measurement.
{"property": "capture of carriers at a defect's level", "host": "Hf₀.₅Zr₀.₅O₂ in hafnia's polar orthorhombic form, with Hf and Zr in alternate (001) planes", "formula": "HfZrO4", "space_group": "Pc", "defect": "La on a site of Hf next to Sc on a site of Hf", "symbol": "La_Hf–Sc_Hf", "level": "(0/-1)", "series": ["Capture at the levels of La_Hf–Sc_Hf in Hf₀.₅Zr₀.₅O₂ in hafnia's polar orthorhombic form, with Hf and Zr in alternate (001) planes", "Capture at the (0/-1) level of La_Hf in Hf₀.₅Zr₀.₅O₂ in hafnia's polar orthorhombic form, with Hf and Zr in alternate (001) planes, alone and with a neighbouring defect", "Capture at the (0/-1) level of Sc_Hf in Hf₀.₅Zr₀.₅O₂ in hafnia's polar orthorhombic form, with Hf and Zr in alternate (001) planes, alone and with a neighbouring defect"], "method": "Every value is calculated by DFT, and not measured, in our plane-wave PAW DFT code. Each is under its method's name: the screened hybrid HSE06; DD-r²SCAN, which is r²SCAN with a share of 1/ε∞ = 0.205 of unscreened exact exchange; the middle-range hybrid HISS; or plain r²SCAN, whose gap is too narrow. The cell has 144 sites, on r²SCAN's lattice, with one mean-value k-point and smooth cutoffs centred on 510 eV (HSE06 and HISS) and 540 eV (DD-r²SCAN and r²SCAN). Each charge's start came from a search of many sites, shapes and spins in r²SCAN and HSE06, on an earlier build. HSE06 relaxed those starts. To find two states that a downhill path joins, one charge's structure is then given the other charge and relaxed. Each method relaxed both states at those spins, and followed each along the line through the minima, with closed shells kept unpolarised. Lower electronic states were searched for at both minima's structures, and not at the other points. The points take a looser SCF tolerance than the default, which moved a test's energy by under 0.2 meV. Where the carrier leaves its orbital on the defect, the difference of the two curves is extended as a straight line. Levels have Kumagai and Oba's correction (Phys. Rev. B 89, 195205), and count from that method's own band edges. The ions beyond the cell are added, as a second vibration that a point charge displaces, to the relaxation energies, Huang–Rhys factors, light, barriers and cross-sections. Cross-sections follow Alkauskas, Yan and Van de Walle (Phys. Rev. B 90, 075202), on each method's anharmonic curves. All take HSE06's electron–phonon coupling with the bands within 26 meV of the edge, uncorrected for the cell's charge, and a point charge's Sommerfeld factor at HSE06's harmonic mean mass. That analysis is by our own code. There is no spin–orbit coupling, dispersion term, vibrational entropy or narrowing of the gap by vibrations.", "lab_check": {"result": "This kind missed most of the marks that were set before it was compared with measurements. Only its levels passed. The figures are HSE06's, mostly for Si, Ge and GaN, and no gate oxide or silicon nitride was checked.", "levels": "Passed in HSE06 and DD-r²SCAN, and missed in the other two. 55 of 57 were found, and missed by 0.13 eV on average (10% of the gap), and by up to 0.67. DD-r²SCAN's missed by 0.13, HISS's by 0.18 and r²SCAN's by 0.28. Differences within a host missed by 0.14 eV, which is 90% of their mean size, though those over 0.2 eV had the right sign in 93% of pairs. The only three in oxides (Ga₂O₃ and ZnO) were all about 0.4 eV too shallow (34 to 71% of their depth). HSE06's gaps of GaN and AlN are 8% too narrow, and the other hybrids' 5 to 16% too wide. Oxides' gaps may be further off.", "relaxation_energies": "Missed. 20 were too large by 0.17 eV on average (53% of the measured mean), as an offset and not a factor, and the other hybrids' were larger still. In GaN about 0.07 eV of that comes from how the measured ones are defined. Changes within a host were good to 28%, and those over 0.1 eV had the right sign in 96% of pairs. Ten phonon energies were 37% too low, largely as they leave out the ions beyond the cell.", "light": "Missed. All 16 energies were too low, by 0.45 eV on average (17%; DD-r²SCAN's missed by 12% and HISS's by 11%) and by up to 1.3 in ZnO, though changes over 0.2 eV within a host all had the right sign. Ten widths in GaN were within 11% on average, but their order was unreliable.", "cross_sections": "Missed badly. 30 of 44 got a value. The 16 that release under three times their relaxation energy were off by a median factor of 10, and by up to 10⁵. The other 14 were off by a median factor of about 6,000, and by up to 10¹⁰ or more, nearly all too low, as were all 7 at attractive centres.", "barriers": "Missed. The cross-sections' own had a value for only 11, which missed by 0.02 eV on average, or as much as their size. Of the 16 classical barriers on the curves, 8 were under 0.1 eV, and the rest were 0.12 to 2.3 eV. So a high barrier or a small cross-section here doesn't show that the real capture is slow."}, "known_error": "A random sample, of 69 levels of 25 defects, was repeated in HSE06 in a cell about twice as large, at one k-point. In gaps over 2 eV the levels moved by 0.3% of the gap on average, the relaxation energies by 1.5% of their mean and the barriers by 5% of theirs. In narrower gaps those were 1.3%, 7% and 27%, the last mostly in a few cases. Cross-sections typically moved under twofold, but at worst by over 10⁵ (in Ge). By the later, fuller set of those repeats, about one in nine distances between the minima, and one in seven Huang–Rhys factors, moved by 10% or more. Searching 26 crossings in all coordinates changed their barriers by about 20% of their mean, and lowered 5 by over 0.1 eV. In a small cell, VASP's HSE06 repeated 172 sums of the two relaxation energies to 0.3% of their mean in the wider gaps, and to 0.5% in the narrower. In one more it ended in another electronic state, and was 55% higher. A barrier that rests on an extended curve is rough. Searching 61 defects again, with three times the random moves, found a lower state at 7 of their 183 stable charges (4%).", "definitions": "Q is the mass-weighted distance along the straight line from the higher charge's minimum (x = 0) to the lower's (x = 1). A charge's relaxation energy is its energy at the other's structure above its own minimum. Its phonon energy is from the cell's curvature along Q about that minimum, and its Huang–Rhys factor counts the phonons in its relaxation. A barrier on the curves is the least classical energy at which the two states meet, with the carrier at its band's edge. Tunnelling or a crossing off the line can make a real activation energy far lower, and a repulsive centre's field adds to it. Marcus's is (released − λ)²/4λ, for the mean relaxation energy λ, where the two are within twofold. A capture is inverted if it releases more than the final charge's relaxation energy. Light's energies are vertical ones, between the level and that band's edge. They're given where they lie in the gap and both charges keep the carrier on the defect, and don't show that it glows. A width is at half height, for a Gaussian. It takes one vibration along the line for all those in the cell, and so is narrower than they would give wherever soft and stiff ones both take part. A cross-section is for direct capture by many phonons alone, into one final structure, and is the coefficient over √(3kT/m), with the density-of-states mass. It leaves out capture through excited or hydrogen-like states, other vibrations, Auger capture and light, so a real one can be far larger. The carrier is taken to be in its band, though many oxides trap holes by themselves. A host's atom between the sites, with an empty site beside it, has sometimes just swung aside by about 1 Å, with its bonds whole. A small v is a vacancy.", "notes_with_values_in_HSE06_unless_they_name_another_method": ["In this host HSE06 traps a hole with no defect, about 0.35 eV from its band's edge. So a defect binds one only by as much as its level is deeper than that.", "Some of these results are doubtful; see the notes after them."], "band_gap_eV": {"HSE06": 5.62, "DD-r²SCAN": 6.33, "HISS": 6.49, "r²SCAN": 4.47}, "level_above_valence_band_eV": {"HSE06": 1.56, "DD-r²SCAN": 1.74, "HISS": 2.14, "r²SCAN": 0.52}, "distance_between_the_minima_u½Å": {"HSE06": 6.75, "DD-r²SCAN": 6.77, "HISS": 6.85, "r²SCAN": 6.63}, "longest_move_of_an_atom_Å": {"HSE06": 1.12, "DD-r²SCAN": 1.12, "HISS": 1.14, "r²SCAN": 1.07}, "part_of_each_relaxation_energy_from_ions_beyond_the_cell_eV": 0.29, "states": [{"charge": 0, "net_spin_μB": 0, "structure_in_HSE06": "One O lies between the sites, with 1 O at 1.44 Å, 1 Hf at 2.06 Å and 1 Zr at 2.19 Å. One La lies 0.32 Å from a 7-fold site of Hf, with 8 O at 2.31 to 2.84 Å. One Sc lies on a 7-fold site of Hf, with 6 O at 2.02 to 2.32 Å. A 4-fold site of O is empty, 1.17 Å from the O, 4.26 Å from the La and 2.38 Å from the Sc.", "relaxation_energy_eV": {"HSE06": 2.27, "DD-r²SCAN": 2.3, "HISS": 2.9, "r²SCAN": 1.17}, "phonon_energy_meV": {"HSE06": 74, "DD-r²SCAN": 73, "HISS": 81, "r²SCAN": 64}, "Huang_Rhys_factor": {"HSE06": 30.0, "DD-r²SCAN": 31.0, "HISS": 36.0, "r²SCAN": 17.0}}, {"charge": -1, "net_spin_μB": 1, "structure_in_HSE06": "One La lies on a 7-fold site of Hf, with 8 O at 2.30 to 2.95 Å. One Sc lies on a 7-fold site of Hf, with 7 O at 2.05 to 2.31 Å. Those two atoms are 3.68 Å apart.", "relaxation_is_a_rough_one_from_an_extended_curve_in": "HSE06, DD-r²SCAN, HISS and r²SCAN", "relaxation_energy_eV": {"HSE06": 4.37, "DD-r²SCAN": 4.52, "HISS": 4.86, "r²SCAN": 4.05}, "phonon_energy_meV": {"HSE06": 32, "DD-r²SCAN": 33, "HISS": 34, "r²SCAN": 29}, "Huang_Rhys_factor": {"HSE06": 130.0, "DD-r²SCAN": 130.0, "HISS": 140.0, "r²SCAN": 130.0}}], "electron_capture": {"reaction": "La_Hf–Sc_Hf(0) + e⁻ → La_Hf–Sc_Hf(-1)", "centre": "neutral", "energy_released_eV": {"HSE06": 4.06, "DD-r²SCAN": 4.59, "HISS": 4.36, "r²SCAN": 3.95}, "barrier_rests_on_an_extended_curve_in": "HSE06, DD-r²SCAN, HISS and r²SCAN", "barrier_on_the_curves_eV": {"HSE06": 0.01, "DD-r²SCAN": 0.0, "HISS": 0.02, "r²SCAN": 0.0}, "Marcus's_barrier_eV": {"HSE06": 0.04, "DD-r²SCAN": 0.1, "HISS": 0.01}, "no_cross_section": "No usable electron–phonon coupling was obtained."}, "hole_capture": {"reaction": "La_Hf–Sc_Hf(-1) + h⁺ → La_Hf–Sc_Hf(0)", "centre": "attractive", "energy_released_eV": {"HSE06": 1.56, "DD-r²SCAN": 1.74, "HISS": 2.14, "r²SCAN": 0.52}, "barrier_rests_on_an_extended_curve_in": "r²SCAN", "Marcus's_barrier_eV": {"HSE06": 0.23, "DD-r²SCAN": 0.21, "HISS": 0.2}, "no_cross_section": "No usable electron–phonon coupling was obtained."}, "agreement_between_methods": {"the_level_lies": {"in the gap's lower half": "HSE06, DD-r²SCAN, HISS and r²SCAN"}, "the_lower_barrier_on_the_curves_is": {"the electron's": "HSE06, DD-r²SCAN, HISS and r²SCAN"}, "the_electron's_capture_is": {"not inverted": "HSE06, HISS and r²SCAN", "inverted": "DD-r²SCAN"}, "the_hole's_capture_is": {"not inverted": "HSE06, DD-r²SCAN, HISS and r²SCAN"}, "range_of_λ_among_the_hybrids_as_percent_of_its_mean": 16}, "atoms_in_HSE06": {"orbital_that_takes_the_carrier": "By Löwdin's projections at x = 0.5 and one k-point, which can make like atoms differ, it has 37% on O1 (mostly p), 32% on O2 (mostly p) and 12% on O3 (mostly p), and 4% on the half of the atoms that is furthest from the defect.", "bonds_and_near_distances_that_change_most_Å_from_0_to_-1": ["O2–O1 1.445 → 2.750", "O1–Sc1 3.333 → 2.310", "O1–O3 2.86 → 2.08", "Zr2–O1 3.030 → 2.292", "O11–Sc1 2.899 → 3.084", "Hf2–O2 2.320 → 2.139", "Hf1–O2 2.207 → 2.050"], "columns": "atom | place at x = 0, in Å from the defect's middle | move to x = 1, in Å | moments at x = 0 and 1, in μB | Bader charges likewise", "nearest_atoms": ["O1 | 0.17 2.17 -0.70 | -0.23 -1.09 0.03 | 0.00 0.38 | -0.72 -1.15", "La1 | 1.28 -2.78 0.61 | 0.06 -0.09 0.02 | 0.00 0.05 | 2.20 2.19", "Sc1 | -1.34 -0.42 0.76 | 0.03 0.10 -0.07 | 0.00 0.00 | 2.17 2.18", "O2 | 0.47 3.50 -0.24 | 0.11 0.19 0.13 | 0.00 0.02 | -0.76 -1.38", "O3 | 0.40 -0.65 -0.26 | 0.11 -0.22 0.08 | 0.00 0.50 | -1.36 -1.04", "O4 | -2.00 -2.10 -0.15 | -0.02 0.04 0.01 | 0.00 0.00 | -1.38 -1.38", "O5 | -2.60 0.72 1.91 | 0.00 -0.02 0.00 | 0.00 0.00 | -1.38 -1.38", "Hf1 | 1.62 1.90 0.74 | -0.15 0.10 -0.12 | 0.00 0.00 | 2.75 2.78", "O6 | -0.52 -1.46 2.37 | -0.03 0.04 0.00 | 0.00 0.00 | -1.38 -1.38", "Zr1 | -1.60 2.12 -2.00 | 0.07 -0.08 0.06 | 0.00 0.02 | 2.73 2.73", "O7 | -2.67 0.73 -0.67 | -0.11 -0.02 0.01 | 0.00 0.00 | -1.40 -1.39", "O8 | -0.04 -4.14 1.94 | 0.01 -0.01 0.02 | 0.00 0.00 | -1.37 -1.37", "O9 | 0.06 1.05 1.89 | -0.02 0.03 0.02 | 0.00 0.00 | -1.39 -1.39", "O10 | 3.29 -1.91 -0.24 | 0.03 -0.01 0.02 | 0.00 0.00 | -1.37 -1.36", "Zr2 | 1.20 -0.34 -2.04 | -0.03 0.08 -0.02 | 0.00 0.00 | 2.69 2.71", "O11 | -3.20 -1.98 2.35 | -0.04 -0.03 0.05 | 0.00 0.00 | -1.38 -1.38", "Zr3 | 1.15 4.76 -2.05 | -0.01 -0.06 0.12 | 0.00 0.00 | 2.73 2.74", "Hf2 | -1.27 4.76 0.64 | 0.11 -0.04 -0.03 | 0.00 0.00 | 2.77 2.78", "Zr4 | 1.13 4.72 3.14 | 0.01 -0.01 -0.01 | 0.00 0.00 | 2.74 2.73"]}, "curves_in_HSE06": {"columns": "x | Q in u½Å | the cell's energy in eV above its own minimum, of La_Hf–Sc_Hf(0) | of La_Hf–Sc_Hf(-1). Brackets mark a point that the curve leaves out, as one charge's electrons are changing their state there or before it, and a dash one that wasn't obtained.", "points": ["-0.24 | -1.64 | 2.661 | –", "-0.19 | -1.29 | 1.449 | –", "-0.14 | -0.92 | 0.634 | –", "-0.09 | -0.60 | 0.244 | (4.301)", "0.00 | 0.00 | 0.000 | (3.848)", "0.10 | 0.67 | 0.196 | 2.776", "0.20 | 1.35 | 0.624 | 1.762", "0.30 | 2.02 | 1.105 | 1.091", "0.40 | 2.70 | 1.519 | 0.697", "0.50 | 3.37 | 1.808 | 0.487", "0.60 | 4.05 | 1.968 | 0.377", "0.70 | 4.72 | 2.028 | 0.288", "0.80 | 5.40 | 2.025 | 0.170", "0.90 | 6.07 | 1.998 | 0.052", "1.00 | 6.75 | 1.982 | 0.000", "1.17 | 7.91 | 2.076 | 0.205", "1.29 | 8.69 | 2.290 | 0.624", "1.42 | 9.56 | 2.730 | 1.419", "1.55 | 10.45 | (3.441) | 2.612"]}, "host_crystal": {"primitive_cell_Å": ["0.0000 5.0511 0.0000", "-0.0077 0.0000 5.0781", "5.2654 0.0000 -0.0080"], "supercell_matrix": [[-2, 1, -1], [1, -2, -1], [-1, -2, 1]], "nearest_image_Å": 12.5, "means_over_directions_in_r²SCAN": {"optical_permittivity": 4.88, "static_permittivity": 23.6, "mean_longitudinal_optical_phonon_meV": 83}, "masses_of_one_band_and_valley_in_HSE06": {"electron": {"density_of_states": 1.8, "harmonic_mean": 1.8}, "hole": {"density_of_states": 2.5, "harmonic_mean": 1.7}}}, "notes_on_the_results": {"notes_with_values_in_HSE06_unless_they_name_another_method": ["At the other charge's structure La_Hf–Sc_Hf(0) has a lower electronic state than the one whose values are given: by 0.45 eV in HSE06 (net spin 2 μB), 0.55 eV in DD-r²SCAN (net spin 0 μB), 0.61 eV in HISS (net spin 0 μB) and 0.32 eV in r²SCAN (net spin 2 μB).", "La_Hf–Sc_Hf(-1) is never the lowest charge (a negative U), by at least 0.23 eV: 0 and -2 are equal at 1.32 eV from the valence band's edge.", "In HSE06 and DD-r²SCAN an atom moves by over 0.6 Å, so one straight vibration describes the change only roughly.", "In HISS and r²SCAN a curve has a hump between the minima, so the straight line is a poor path, and its barriers, phonon energies and cross-sections may be far off.", "In r²SCAN the relaxation energy of La_Hf–Sc_Hf(0) is from a calculated point that the curves leave out, where the carrier has partly spread. The extended curve passes above it, at 1.52 eV, since the spreading lowers that point and the extension can overshoot, so the hole's barrier is rough."]}, "run_times": ["HSE06 relaxation and search for lower electronic states in our DFT code, 3 runs (144 atoms): 28 to 62 s each on one H100.", "HSE06 in our DFT code: both charges' relaxations, the points of both curves, and the searches for lower electronic states (144 atoms): 335 s on one H100.", "HSE06 relaxation of the perfect supercell, and band edges in the primitive cell, in our DFT code (144 atoms): 24 s on one H200.", "HSE06 electron–phonon couplings with the band edges in our DFT code (144 atoms): 64 s on one H100.", "DD-r²SCAN in our DFT code: both charges' relaxations, the points of both curves, and the searches for lower electronic states (144 atoms): 406 s on one H100.", "DD-r²SCAN relaxation of the perfect supercell, and band edges in the primitive cell, in our DFT code (144 atoms): 24 s on one H200.", "HISS in our DFT code: both charges' relaxations, the points of both curves, and the searches for lower electronic states (144 atoms): 422 s on one H100.", "HISS relaxation of the perfect supercell, and band edges in the primitive cell, in our DFT code (144 atoms): 34 s on one H200.", "r²SCAN in our DFT code: both charges' relaxations, the points of both curves, and the searches for lower electronic states (144 atoms): 1,473 s on 32 vCPUs (Intel Xeon 6975P-C).", "r²SCAN relaxation of the perfect supercell, and band edges in the primitive cell, in our DFT code (144 atoms): 17 s on 32 vCPUs (AMD EPYC)."]}